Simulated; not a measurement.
{"formula": "Sc5Rh", "space_group": "C2/m", "property": "surface energy and work function", "of": {"face": "(1 0 0)", "termination": "Sc, with Sc at 0.36 Å and ScRh at 1.76 Å beneath it as cut"}, "method": {"name": "r²SCAN on a slab", "program": "dft", "known_error": "In our r²SCAN tests on four faces of Fe and Ni, work functions were 0.25 to 1.0 eV too low, and Fe's mean surface energy matched measurement; other magnets' are untested."}, "notes": ["The slab was started in the crystal's magnetic order, and no other was tried at the face.", "The surface stress is rough: in our test on one face of a metal, it went from 0.8 to 1.9 N/m with the mesh and the thickness.", "The moments are sizes, for each element's outermost atoms, however deep those lie. Each is within a sphere whose radius is about 0.4 of its atom's shortest bond, so a change in that bond at the face changes the value by that alone.", "The cut breaks 39.0 Sc–Sc (3.10 to 3.43 Å) bonds per nm², for the two new faces together.", "The slab is bare and stoichiometric. A learned potential (PET-OMat) chose its cut and starting positions, from which r²SCAN relaxed it. A reconstruction may have been missed, and no other thickness was tried."], "caution": "The crystal's structure or ground state is in some doubt; see the notes after the results.", "values": {"surface_energy_J_per_m2": 1.16, "work_function_eV": 3.08, "tensile_surface_stress_averaged_over_directions_N_per_m": 1.5, "outer_atoms_move_out_from_slab_middle_A": {"Sc": -0.17}, "moment_within_spheres_of_topmost_atoms_μB": {"Sc": 0.18}, "their_moment_within_spheres_in_the_crystal_μB": {"Sc": 0.29}}, "structure": {"cell": {"a": 11.108, "b": 3.377, "c": 7.592, "beta": 111.1}, "sites": [["Sc", "2a", 0, 0, 0], ["Sc", "4i", 0.3304, 0, 0.2005], ["Sc", "4i", 0.3649, 0, 0.629], ["Rh", "2c", 0, 0, 0.5]], "relaxed_in": "r²SCAN", "starting_structure": "a calculated one from the Alexandria database", "slab": {"atoms": 24, "thickness_A": 10.4, "surface_cell": {"a": 3.38, "b": 15.18, "gamma": 90.0}}}, "ground_state": {"method": "r²SCAN", "program": "dft", "energy_above_hull_meV_per_atom": 58, "magnetic_order": "antiferromagnetic"}, "notes_on_the_results": {"notes": ["The remaining notes are on the crystal's structure and ground state.", "DFT often gives a metal weak moments that the real one lacks, so this one's may not be real."]}, "run_times": {"this_property": ["The learned potential PET-OMat, first guess at the structure, which DFT may not use (12 atoms): 8 s on 4 vCPUs (Intel Xeon).", "The learned potential PET-OMat, screening and relaxations of candidate slabs, 3 runs (at most 96 atoms): from 42 s (1 face) to 3.9 min (14 faces) on 16 vCPUs, summing to 5.6 min.", "r²SCAN relaxation in a fixed cell, 6 runs (spin-polarised, cell with vacuum): from 1.8 min (12 atoms, 121 k-points, 5 steps) to 9.8 min (24 atoms, 33 k-points, 5 steps) on 16 vCPUs, summing to 35 min.", "r²SCAN single point, 9 runs (spin-polarised): from 1.7 min (24 atoms, 80 k-points, cell with vacuum) to 7.5 min (24 atoms, 64 k-points, cell with vacuum) on 16 vCPUs, summing to 35 min.", "Together these used 20 vCPU-hours.", "These runs were for 5 cuts of its faces together."]}}